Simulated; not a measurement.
{"formula": "RuAl2", "space_group": "Fddd", "property": "Seebeck coefficient against doping and temperature", "of": {"carriers": "electrons"}, "method": {"name": "Boltzmann equation at a constant relaxation time, on r²SCAN's bands with spin–orbit coupling", "program": "The DFT code and BoltzTraP2 26.3.1", "known_error": "In our tests on 18 doped crystals with gaps under 1 eV in r²SCAN, it missed 76 measured coefficients by 24 μV/K in the median, and nine in ten by under 100."}, "notes": ["BoltzTraP2 interpolated the bands from 350 k-points that symmetry leaves distinct, and misses further points near the edges by about 1 meV.", "In an intermetallic compound of a transition metal, HSE06 can make the gap far too wide.", "The undoped values hang on the gap, and the coefficient above all on the assumption that electrons and holes have the same relaxation time.", "Each mass is that of one parabolic band with as many electrons and the same conductivity or Seebeck coefficient. Those are of the electrons alone, and count the undoped crystal's own among them.", "The values without an axis are for grains of all orientations side by side.", "While one sign of carrier conducts, the coefficient depends on how the relaxation time changes with energy, and not on its length. The second set of values has scattering in proportion to the density of states, which in doped crystals missed measurements by more, nearly always falling short, and sometimes had the wrong sign.", "Doping only moves the Fermi level in the static crystal's bands, which is crude at 10²¹ per cm³. Phonon drag and polarons are left out, and whether the crystal can be so doped or so heated isn't calculated.", "The remaining notes are on the crystal's structure and ground state.", "In an intermetallic compound, boride, carbide or silicide of a transition metal, the gap in r²SCAN can be too wide as well as too narrow."], "caution": "Some of these results are doubtful; see the notes after them.", "values": {"net_doping_per_cm3": [1e+18, 1e+19, 1e+20, 1e+21], "seebeck_coefficient_microvolt_per_K": {"300 K": [25, -372, -214, -80], "600 K": [102, 16, -282, -155], "900 K": [72, 50, -182, -210]}, "seebeck_coefficient_with_scattering_by_density_of_states_microvolt_per_K": {"300 K": [327, 35, -160, -37], "600 K": [175, 200, 115, -73], "900 K": [132, 140, 182, -46]}, "seebeck_coefficient_by_axis_microvolt_per_K": {"a": {"300 K": [221, -319, -209, -75], "600 K": [182, 156, -212, -145], "900 K": [148, 144, 1, -194]}, "b": {"300 K": [-11, -386, -224, -87], "600 K": [74, -27, -301, -164], "900 K": [43, 15, -224, -214]}, "c": {"300 K": [-262, -390, -211, -77], "600 K": [-72, -194, -302, -152], "900 K": [-88, -126, -303, -212]}}, "conductivity_over_relaxation_time_1e18_per_ohm_m_s": {"300 K": [0.078, 0.22, 2.1, 22], "600 K": [1.2, 1.0, 2.3, 21], "900 K": [3.5, 3.3, 3.3, 21]}, "conductivity_over_relaxation_time_by_axis_1e18_per_ohm_m_s": {"a": {"300 K": [0.11, 0.15, 1.4, 13], "600 K": [1.9, 1.4, 1.5, 12], "900 K": [5.5, 5.0, 3.1, 12]}, "b": {"300 K": [0.065, 0.2, 2.0, 22], "600 K": [0.98, 0.86, 2.2, 23], "900 K": [2.9, 2.8, 3.2, 23]}, "c": {"300 K": [0.064, 0.31, 3.0, 30], "600 K": [0.71, 0.76, 3.0, 29], "900 K": [2.1, 2.1, 3.6, 28]}}, "undoped_seebeck_coefficient_microvolt_per_K": {"300 K": 202, "600 K": 110, "900 K": 74}, "undoped_seebeck_coefficient_with_scattering_by_density_of_states_microvolt_per_K": {"300 K": 291, "600 K": 172, "900 K": 131}, "undoped_seebeck_coefficient_by_axis_microvolt_per_K": {"a": {"300 K": 290, "600 K": 183, "900 K": 148}, "b": {"300 K": 183, "600 K": 84, "900 K": 46}, "c": {"300 K": -20, "600 K": -56, "900 K": -84}}, "undoped_conductivity_over_relaxation_time_1e18_per_ohm_m_s": {"300 K": 0.1, "600 K": 1.2, "900 K": 3.5}, "undoped_conductivity_over_relaxation_time_by_axis_1e18_per_ohm_m_s": {"a": {"300 K": 0.17, "600 K": 2.0, "900 K": 5.5}, "b": {"300 K": 0.084, "600 K": 1.0, "900 K": 2.9}, "c": {"300 K": 0.06, "600 K": 0.71, "900 K": 2.1}}, "undoped_carriers_of_each_sign_per_cm3": {"300 K": 7.2e+17, "600 K": 9.1e+18, "900 K": 2.9e+19}, "fermi_level_above_the_conduction_band_bottom_eV": {"300 K": [-0.11, -0.05, 0.01, 0.15], "600 K": [-0.17, -0.14, -0.04, 0.13], "900 K": [-0.23, -0.21, -0.12, 0.09]}, "conductivity_mass_in_electron_masses": {"300 K": [1.3, 1.3, 1.3, 1.3], "600 K": [1.3, 1.3, 1.3, 1.3], "900 K": [1.3, 1.3, 1.3, 1.4]}, "seebeck_mass_in_electron_masses": {"300 K": [2.3, 2.3, 2.3, 2.8], "600 K": [2.7, 2.7, 2.7, 3.2], "900 K": [3.2, 3.2, 3.2, 3.6]}, "highest_power_factor_over_relaxation_time_1e10_W_per_m_K2_s": {"300 K": 14, "600 K": 51, "900 K": 92}, "doping_at_that_power_factor_per_cm3": {"300 K": 1e+21, "600 K": 1e+21, "900 K": 1e+21}, "seebeck_coefficient_at_that_power_factor_microvolt_per_K": {"300 K": -80, "600 K": -155, "900 K": -210}, "with_a_coefficient_of_at_least_100_microvolt_per_K": {"highest_power_factor_over_relaxation_time_1e10_W_per_m_K2_s": {"300 K": 13}, "doping_at_that_power_factor_per_cm3": {"300 K": 6e+20}, "seebeck_coefficient_at_that_power_factor_microvolt_per_K": {"300 K": -100}}, "gap_of_these_bands_eV": 0.16}, "structure": {"origin_choice": 2, "cell": {"a": 4.706, "b": 7.979, "c": 8.783}, "sites": [["Ru", "8a", 0.125, 0.125, 0.125], ["Al", "16f", 0.125, 0.454, 0.125]], "relaxed_in": "r²SCAN", "starting_structure": "a calculated one from the Materials Project"}, "ground_state": {"method": "r²SCAN", "program": "dft", "energy_above_hull_meV_per_atom": 0, "magnetic_order": "none"}, "notes_on_the_results": {"notes": ["The undoped crystal's own electrons and holes change the coefficient by 10 μV/K or more up to 10¹⁹ per cm³ at 300 K, up to 10²⁰ at 600 K and up to 10²⁰ at 900 K, and the second set's often at heavier doping and lower temperature too. Those values, of which some even have their sign reversed, hang on the gap, and on giving electrons and holes the same relaxation time. HSE06 gives these bands a gap of 0.58 eV.", "The bands have a gap of 0.16 eV, against a gap of 0.17 eV without spin–orbit coupling.", "Within 0.3 eV of their bottom, the conduction bands have minima at a point near k = (0.65, 0, 0) (2 valleys), at a point near k = (0, 0.79, 0.67) (4 valleys, 0.19 eV higher) and at the zone-boundary point k = (0.5, 0.5, 0.5) (4 valleys, 0.24 eV higher). Here k is in the reciprocal axes of the conventional cell. Valleys with a barrier of under 15 meV between them count as one.", "The highest power factor is sought among the dopings of 10¹⁷ to 10²¹ per cm³ that give the coefficient the carriers' own sign, and leave the Fermi level within 0.5 eV of the gap. At 300, 600 and 900 K it is still rising at one of those limits. At 300 K its coefficient is under 100 μV/K in size, so the carriers' own conduction of heat would leave a poor thermoelectric."]}, "run_times": {"this_property": ["r²SCAN+SOC single point with band energies, 3 runs (6 atoms, 240 k-points): from 8 s (bands at 26 k-points) to 28 s (bands at 269 k-points) on 16 vCPUs, summing to 50 s.", "BoltzTraP2, band interpolation and Boltzmann transport (6 atoms, 4 bands, 350 irreducible k-points): 8 s on 4 vCPUs (AMD EPYC).", "BoltzTraP2, band interpolation and search for valleys (6 atoms, 4 bands, 350 irreducible k-points): 6 s on 4 vCPUs (AMD EPYC).", "Together these used 14 vCPU-minutes."]}}